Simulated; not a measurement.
{"formula": "C6H3N5", "space_group": "P2_1/c", "property": "orbital make-up of the electronic states", "method": {"name": "r²SCAN+rVV10, with Löwdin's projections of the states", "program": "our DFT code", "known_error": "In our tests on 61 crystals, our DFT code and VASP agreed within 0.05 eV on a centre and 1 point on a share nine times in ten, but another choice of orbitals often changes a share by 10 to 60% of itself, and typically moves a centre by 0.1 eV, or by 0.3 for an early metal's d and 0.7 for a metal's p."}, "notes": ["Our DFT code projects the states on free atoms' orbitals, made orthogonal by Löwdin's method, and our own script averages over energy, so counts and shares are approximate.", "A shell's centre is the mean energy of the middle 80% of its filled states, over all its element's atoms, and its marks are the means around their 10% and 90% points. Its count includes its share of the bonds, so a formally empty shell has one too.", "What a shell has below the lowest energy that is counted, as in the 2s bands of N, O and F, is left out, so its count can be short.", "Energies are from the valence-band top, and states are counted down to −12 eV. A shell may have gaps between its marks, so its centre is a mean and needn't be a level. Weight in a distant band can pull a mark far out, and the centre too.", "The shares of the highest filled and the lowest empty state are means over any states that are degenerate with them. Those within 0.3 eV can differ, since a flatter band nearby can outweigh that state.", "The rest of the states lies in shells that aren't named, such as most elements' outer s, or in no orbital, as between the atoms.", "The remaining notes are on the crystal's structure and ground state.", "In a crystal of molecules, the gap in r²SCAN+rVV10 was typically 35 to 45% narrower than by G₀W₀ in our tests."], "values": {"filled_shells": {"C 2p": {"electrons_per_atom": 2.7, "centre_eV": -4.95, "lower_mark_eV": -9.9, "upper_mark_eV": -1.1}, "H 1s": {"electrons_per_atom": 0.7, "centre_eV": -5.67, "lower_mark_eV": -9.8, "upper_mark_eV": -3.5}, "N 2p": {"electrons_per_atom": 3.2, "centre_eV": -3.82, "lower_mark_eV": -9.8, "upper_mark_eV": -0.9}}, "shares_within_0.3_eV_of_the_valence_band_top_percent": {"C 2p": 52, "N 2p": 47, "the rest": 1}, "shares_within_0.3_eV_of_the_conduction_band_bottom_percent": {"C 2p": 74, "N 2p": 24, "the rest": 3}, "shares_of_the_highest_filled_state_percent": {"N 2p": 51, "C 2p": 49, "the rest": 1}, "shares_of_the_lowest_empty_state_percent": {"C 2p": 77, "N 2p": 20, "the rest": 3}}, "structure": {"cell": {"a": 8.706, "b": 10.154, "c": 6.988, "beta": 99.51}, "sites": [["C", "4e", 0.0808, 0.0138, 0.2405], ["C", "4e", 0.0805, 0.539, 0.2705], ["C", "4e", 0.1492, 0.6007, 0.8205], ["C", "4e", 0.1764, 0.1061, 0.165], ["C", "4e", 0.3096, 0.6236, 0.8278], ["C", "4e", 0.4011, 0.5334, 0.7548], ["H", "4e", 0.0771, 0.6727, 0.878], ["H", "4e", 0.3619, 0.7138, 0.8895], ["H", "4e", 0.4751, 0.0419, 0.7459], ["N", "4e", 0.149, 0.2219, 0.0774], ["N", "4e", 0.2128, 0.5582, 0.2818], ["N", "4e", 0.2872, 0.2378, 0.5379], ["N", "4e", 0.3307, 0.0778, 0.1755], ["N", "4e", 0.398, 0.1787, 0.0935]], "relaxed_in": "r²SCAN+rVV10", "starting_structure": "a measured one from the Crystallography Open Database"}, "ground_state": {"method": "r²SCAN+rVV10", "program": "our DFT code", "energy_above_hull_meV_per_atom": 381, "magnetic_order": "none"}, "run_times": {"this_property": ["Our DFT code, r²SCAN+rVV10 single point with density of states (56 atoms, 36 k-points, 336-point k-mesh for the density of states): 98 s on 16 vCPUs (AMD EPYC)."]}}